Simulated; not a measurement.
{"formula": "CsGdHgSe3", "space_group": "Cmcm", "property": "the gap in a hybrid made for molecules, with unscreened exchange at long range", "method": {"name": "a long-range corrected hybrid, starting from the crystal as relaxed in r²SCAN+rVV10", "program": "dft", "settings": {"hybrid": "LC-wPBE"}, "run_in": "LC-ωPBE", "as_run": ["The DFT code calculated the crystal as relaxed in r²SCAN+rVV10, with no atom moved and in its magnetic order, in LC-ωPBE, which has no exact exchange at short range and 100% at long range, on PBE."], "in_general": "CAM-B3LYP (Yanai et al., 2004) and LC-ωPBE (Vydrov and Scuseria, 2006) lack a crystal's screening. Spin–orbit coupling and zero-point motion are left out. Allowing for those, in our tests CAM-B3LYP's gaps were 1 to 3 eV too wide in semiconductors and main-group oxides, and LC-ωPBE's 4 to 5, reaching 5 and 7 with partly filled d shells. CAM-B3LYP was within about 1 eV in alkali halides and alkaline-earth fluorides. The DFT code gives the levels and the moments. Our own scripts find the band edges, taking levels between the k-mesh's points from a like hybrid of shorter range."}, "notes": ["The DFT code calculated the crystal as relaxed in r²SCAN+rVV10, with no atom moved and in its magnetic order, in LC-ωPBE, which has no exact exchange at short range and 100% at long range, on PBE."], "structure": {"cell": {"a": 4.27, "b": 15.812, "c": 11.096}, "sites": [["Cs", "4c", 0, 0.2564, 0.25], ["Gd", "4a", 0, 0, 0], ["Hg", "4c", 0, 0.5479, 0.25], ["Se", "4c", 0, 0.9395, 0.25], ["Se", "8f", 0, 0.3768, 0.5421]], "relaxed_in": "r²SCAN+rVV10", "starting_structure": "a measured one from the Crystallography Open Database"}, "values": {"band_gap_by_LC-ωPBE_in_eV": 6.88}, "notes_on_the_results": {"notes": ["Band gap (LC-ωPBE): 6.88 eV, direct. That is in the zone of the magnetic cell, which is twice as large as the crystal's primitive cell and folds its bands. r²SCAN+rVV10's own gap is 1.85 eV, and direct.", "Moments in LC-ωPBE: Gd 6.98 (6.99 before) μB, with a net moment of 0.00 μB per formula unit."]}, "run_times": {"this_calculation": ["LC-ωPBE single point (24 atoms, 12 k-points, spin-polarised): 8.5 min on 32 vCPUs (Intel Xeon).", "The DFT code, double-range-separated hybrid single point with band energies (24 atoms, 12 k-points, bands at 6 k-points, spin-polarised): 12 min on 32 vCPUs (Intel Xeon).", "Together these used 11 vCPU-hours."]}}